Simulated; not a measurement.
{"formula": "MoRh6Ir2", "space_group": "C2/m", "property": "Mössbauer parameters", "of": {"nucleus": "193Ir"}, "method": {"name": "r²SCAN", "program": "dft", "known_error": "These runs use's own PAW data, which differ from the ground state's."}, "notes": ["Spin–orbit coupling is left out, which can move the gradients at and beside Ir. In our tests it moved some heavy elements' by next to nothing, and Bi's in Bi₂Se₃ by over half."], "structure": {"cell": {"a": 8.571, "b": 3.818, "c": 8.12, "beta": 108.63}, "sites": [["Mo", "2a", 0, 0, 0], ["Rh", "4i", 0.0007, 0, 0.672], ["Rh", "4i", 0.3334, 0, 0.1088], ["Rh", "4i", 0.336, 0, 0.4493], ["Ir", "4i", 0.3361, 0, 0.7776]], "relaxed_in": "r²SCAN", "starting_structure": "a calculated one from the Alexandria database"}, "values": {"sites": {"Ir": {"isomer_shift_mm_per_s": 0.85, "quadrupole_splitting_mm_per_s": -0.38, "Vzz_1e21_V_per_m2": -2.38, "asymmetry": 0.43, "Vzz_axis": "at 17° to its shortest bond (to Rh)"}}}, "ground_state": {"method": "r²SCAN", "program": "dft", "energy_above_hull_meV_per_atom": 31, "magnetic_order": "none"}, "notes_on_the_results": {"notes": ["The parameters are for atoms at rest. Velocities are for the γ ray of 73 keV. The splitting has the sign of eQVzz, for the ground level's tabulated quadrupole moment Q of +751 mb (Stone, IAEA, INDC(NDS)-0833, 2021).", "By Löwdin's projections in the DFT code, Ir's d orbitals hold 7.84 electrons, and dxy + dx²−y² − (dxz + dyz)/2 − dz² is +0.02, with z along the axis of Vzz. These counts move charge from anions to cations, so they compare only between sites with like neighbours, and to about 0.03 electron. A positive imbalance makes Vzz more positive, but uneven p orbitals, which aren't counted, often outweigh it.", "The isomer shift is against Ir metal, from the density at the nucleus by a straight line that is fitted to the measured shifts of 7 sites. So few sites make the known error itself unsure, and five of them are complex ions, which we calculated in salts of our own choice."]}, "run_times": {"this_property": ["r²SCAN single point with electric field gradients (9 atoms, 3,388 k-points): 83 s on 16 vCPUs (Intel Xeon).", "r²SCAN single point with electric field gradients on a coarser k-mesh as a check (9 atoms, 1,701 k-points): 3.4 min on 4 vCPUs (Intel Xeon).", "r²SCAN single point (9 atoms, 675 k-points): 18 s on 16 vCPUs (AMD EPYC).", "Together these used 41 vCPU-minutes."]}}